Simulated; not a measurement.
{"subject": "Segregation of P to the coincidence interface of Rh(111) with Ta-terminated WC-type TaN(0001)", "series": ["Guests at the coincidence interface of Rh(111) with Ta-terminated WC-type TaN(0001), in which the guest changes", "P at the interfaces of Rh (fcc), in which the other material or the faces that meet changes"], "method": "Plane-wave PAW r²SCAN, at a cutoff of 510 eV, with no spin–orbit coupling, zero-point energy or entropy. The periodic cell has 187 sites and one guest for every 1.00 nm² of the interface, 10.7 Å from its images. Its size is fixed, and its second interface, whose atoms are held, is 13.3 Å away across the Rh. The learned potential PET-MAD proposed forms at the interface from 72 starts. r²SCAN relaxed 8 of those forms, mostly the likeliest to be lowest. The perfect crystal, in a cell of 108 sites, was searched likewise. The starts had the guest both on sites and in holes, and an atom that it replaces goes to the perfect crystal. A guest beside a vacancy wasn't tried, and a large one may lie lower there. Nor was it tried on the sites of the TaN or inside that, where it may lie lower. Relaxations ran to 0.015 eV/Å, looser than the program's default, on 4 k-points with a Gaussian smearing of 0.25 eV. Each energy is a single point on 25 k-points, at a smearing of 0.15 eV, with a search for lower electronic states, extrapolated to no smearing. In those the program solves a few k-points and interpolates to the rest, which isn't its default, and the search's trials take a coarser mesh. The other cells' meshes are about as dense. The other methods are such single points on r²SCAN's lowest structures, scaled to their own volume of Rh: PBEsol (480 eV, lengths × 0.9943) and RPBE (480 eV, lengths × 1.0142). Neighbours are an element's atoms up to 1.25 times as far as its nearest. A segregation energy is a form's energy less that of the guest's lowest form in the perfect crystal, so a negative one means that the interface binds it. Whether the guest would dissolve or precipitate isn't tested.", "known_errors": "In our tests on 6 cases at interfaces, twice the area moved the lowest segregation energy by 0.04 eV on average (8% of the mean size, and at most 0.11 eV), and the change in the work of separation by 0.07 eV on average (8% of the mean size, and at most 0.18 eV). Harder searches on other potentials found a form over 0.05 eV lower, in the bulk or at the interface, in none of 20 random cases, and on the faces in 4 of 20. None of those tests had a compound wire or SiO2. ", "lab_check": "Too few measurements could be compared to pass or fail our segregation energies at interfaces. Against the only one, a loosely measured enthalpy at Al's interface with Al₂O₃, r²SCAN bound the guest too weakly, by 57% of the measured size.", "clean_interface": {"method": "r²SCAN", "surface_cells_of_wire_and_partner": [16, 13], "angle_between_their_shortest_lattice_vectors_deg": 13.9, "wire_strain_percent": 0, "partner_principal_strains_percent": [1.5, 1.5], "wire_thickness_A": 13.3, "partner_thickness_A": 10.9, "wire_atoms_in_a_full_layer": 16, "wire_atoms_added_at_the_interface": 0, "wires_outer_layers": [{"atoms": 16, "spacing_from_the_partners_first_layer_A": 2.23}], "pairs_across_the_interface": {"Rh-N": {"shortest_A": 3.6}, "Rh-Ta": {"shortest_A": 2.46, "within_3.74_A": {"pairs_per_nm2": 54.0, "mean_A": 2.97}}}, "work_of_separation_J_m2": 5.8, "work_of_parting_one_layer_within_the_wire_J_m2": 3.48, "found_by": "learned potentials' searches over translations and the number of the wire's atoms, with the lowest forms relaxed in r²SCAN. The orientation and termination were chosen, and the interface was kept sharp."}, "in_the_perfect_crystal": [{"form": "in place of Rh", "r²SCAN": {"site_without_the_guest": {"neighbours": "12 Rh at a mean 2.69 Å", "Voronoi_volume_A3": 13.7}, "guest_to_neighbours_A": {"Rh": [2.51, 2.52, 2.52, 2.54, 2.65, 2.65, 2.69, 2.69, 2.81, 2.82, 2.83, 2.85]}, "guest_Voronoi_volume_A3": 13.4, "largest_move_of_the_host_A": 0.03, "guest_Bader_charge_e": -0.08}}, {"form": "interstitial", "r²SCAN": {"nearest_site_of_the_clean_cell_A": 1.9, "guest_to_neighbours_A": {"Rh": [2.15, 2.15, 2.15, 2.15, 2.15, 2.15]}, "guest_Voronoi_volume_A3": 9.9, "largest_move_of_the_host_A": 0.25, "guest_Bader_charge_e": 0.57, "above_the_lowest_eV": 1.03}}], "at_the_interface": [{"form": "in place of Rh, 1.3 Å from the plane", "such_places_per_nm2": 3.0, "r²SCAN": {"site_without_the_guest": {"neighbours": "1 Ta at a mean 2.46 Å and 9 Rh at a mean 2.67 Å", "Voronoi_volume_A3": 14.2}, "guest_off_that_site_A": 0.44, "guest_to_neighbours_A": {"Rh": [2.35, 2.38, 2.39, 2.46, 2.47, 2.49, 2.75], "Ta": [2.61]}, "guest_Voronoi_volume_A3": 12.7, "largest_move_of_the_host_A": 0.48, "guest_Bader_charge_e": -0.23, "segregation_energy_eV": -0.71}}, {"form": "in place of Rh, 1.1 Å from the plane (the roomiest site)", "such_places_per_nm2": 3.0, "r²SCAN": {"site_without_the_guest": {"neighbours": "2 Ta at a mean 2.77 Å and 9 Rh at a mean 2.71 Å", "Voronoi_volume_A3": 14.5}, "guest_off_that_site_A": 0.47, "guest_to_neighbours_A": {"Rh": [2.33, 2.34, 2.4, 2.43, 2.47, 2.55, 2.8], "Ta": [2.71, 3.28]}, "guest_Voronoi_volume_A3": 13.1, "largest_move_of_the_host_A": 0.67, "guest_Bader_charge_e": -0.17, "segregation_energy_eV": -0.38}}, {"form": "in place of Rh, 3.4 Å from the plane", "such_places_per_nm2": 3.0, "r²SCAN": {"site_without_the_guest": {"neighbours": "12 Rh at a mean 2.70 Å", "Voronoi_volume_A3": 13.9}, "guest_to_neighbours_A": {"Rh": [2.41, 2.46, 2.48, 2.53, 2.54, 2.65, 2.7, 2.85, 2.86, 2.89, 2.92]}, "guest_Voronoi_volume_A3": 13.4, "largest_move_of_the_host_A": 0.34, "guest_Bader_charge_e": -0.09, "segregation_energy_eV": -0.29}}, {"form": "in place of Rh, 3.4 Å from the plane (the tightest site)", "such_places_per_nm2": 3.0, "r²SCAN": {"site_without_the_guest": {"neighbours": "12 Rh at a mean 2.69 Å", "Voronoi_volume_A3": 13.7}, "guest_to_neighbours_A": {"Rh": [2.38, 2.44, 2.51, 2.53, 2.61, 2.64, 2.7, 2.79, 2.85, 2.86, 2.94]}, "guest_Voronoi_volume_A3": 13.4, "largest_move_of_the_host_A": 0.17, "guest_Bader_charge_e": -0.09, "segregation_energy_eV": -0.22}}, {"form": "in place of Rh, 1.1 Å from the plane", "such_places_per_nm2": 3.0, "r²SCAN": {"site_without_the_guest": {"neighbours": "9 Rh at a mean 2.72 Å and 3 Ta at a mean 2.81 Å", "Voronoi_volume_A3": 14.4}, "guest_off_that_site_A": 0.39, "guest_to_neighbours_A": {"Rh": [2.34, 2.42, 2.43, 2.44, 2.44, 2.66, 2.66], "Ta": [2.91, 2.98, 3.45]}, "guest_Voronoi_volume_A3": 13.4, "largest_move_of_the_host_A": 0.4, "guest_Bader_charge_e": -0.17, "segregation_energy_eV": -0.19}}, {"form": "in place of Rh, 1.1 Å from the plane", "such_places_per_nm2": 3.0, "r²SCAN": {"site_without_the_guest": {"neighbours": "3 Ta at a mean 2.82 Å and 9 Rh at a mean 2.72 Å", "Voronoi_volume_A3": 14.4}, "guest_to_neighbours_A": {"Rh": [2.42, 2.46, 2.48, 2.5, 2.5, 2.53, 2.85, 2.88], "Ta": [2.66, 2.91]}, "guest_Voronoi_volume_A3": 13.4, "largest_move_of_the_host_A": 0.34, "guest_Bader_charge_e": -0.31, "segregation_energy_eV": -0.07}}], "lowest_form": {"segregation_energy_eV": {"r²SCAN": -0.71, "PBEsol": -0.67, "RPBE": -0.68}, "agreement": "The methods agree on the sign. In r²SCAN, PBEsol and RPBE the interface binds the guest. They span 0.04 eV, or 6% of the largest."}, "cohesion": {"method": "The cell is parted between its two materials by 13 Å of vacuum, with a dipole correction, and relaxed. The change in the work of separation is the guest's energy on the faces less that in its lowest form at the interface (Rice and Wang's measure), so a positive one strengthens it and a negative one embrittles it. This is ideal brittle parting, with no plasticity, and it matters only as far as the guest gathers there. r²SCAN relaxed 5 of the potential's forms on the faces. The two materials stay joined at the cell's second interface.", "lab_check": "This sort missed its lab check, of the sign of a guest's effect on adhesion. With the guest in the lowest form that counted on either face, r²SCAN (in some cases r²SCAN+rVV10) had the right sign in 12 of 13 cases where it lowers a measured adhesion, and in 6 of 11 where it raises one (3 of 11 before we found values on oxides' faces unsound, and stopped counting them). With the guest kept on the wire's face those were 9 of 13 and 9 of 11. Most of the measurements are loose, and a bare face can be far more reactive than a real one.", "doubts": ["Some of these results are doubtful; see the notes after them."], "with_the_guest_on_the_face_of_the_wire": {"form": "added, 1.6 Å beyond the outermost plane of the face of Rh", "r²SCAN": {"guest_to_neighbours_A": {"Rh": [2.23, 2.23, 2.23]}, "largest_move_of_the_host_A": 0.12, "guest_Bader_charge_e": 0.15, "change_in_work_function_eV": 0.04, "segregation_energy_eV": -1.89}, "change_in_work_of_separation_eV_per_guest": {"r²SCAN": -1.17, "PBEsol": -1.04, "RPBE": -1.12}}, "with_the_guest_on_the_face_of_the_other_material": {"form": "added, 1.8 Å beyond the outermost plane of the face of TaN", "r²SCAN": {"guest_to_neighbours_A": {"Ta": [2.49, 2.49, 2.49], "N": [3.22]}, "largest_move_of_the_host_A": 0.05, "guest_Bader_charge_e": -1.09, "change_in_work_function_eV": 0.15}}, "notes_on_the_results": {"doubts": ["In r²SCAN, on the faces, the cell without the guest is magnetic, which may be an artefact.", "The clean Rh parts more easily within itself, so this isn't where the joint would break, and its own atoms may also gain by staying on the other face."]}}, "structure": {"about": "The lowest form at the interface, relaxed in r²SCAN, in Å, from the guest outwards. The interface is normal to z.", "cell": [[10.749, 0.0, 0.0], [-5.375, 9.309, 0.0], [-5.375, 3.103, 24.189]], "atoms": "P 0.00 0.00 0.00; Rh -0.09 -1.55 -1.77; Rh 1.36 0.73 -1.81; Rh -1.35 0.86 -1.78; Rh -2.38 0.19 0.59; Rh 1.02 -2.16 0.59; Rh 1.30 2.07 0.46; Ta 0.25 -0.05 2.60; Rh 2.71 -0.13 0.47; Rh -1.31 2.60 0.44; Rh -1.58 -2.44 0.58; Rh 2.67 -1.60 -1.76; Rh -2.74 -1.50 -1.73; Rh 0.04 3.14 -1.77; Ta -1.92 2.03 2.77; Ta -2.65 -0.86 2.79; Ta -0.48 -2.95 2.79; Ta 1.07 2.89 2.76; Ta 3.14 0.74 2.75; Rh 1.29 -0.78 -3.96; Ta 2.36 -2.23 2.74; Rh -1.39 -0.74 -3.95; Rh -0.03 1.58 -3.97; Rh 1.28 -3.84 -1.70; Rh 2.67 3.06 -1.72; Rh 4.02 0.75 -1.72; Rh -4.02 0.81 -1.69; N -1.40 0.39 4.20; Rh -1.40 -3.89 -1.69; Rh -2.71 3.17 -1.73; N 1.49 1.15 4.17; N 0.70 -1.72 4.19; Rh -4.07 -2.23 0.52; Rh -3.93 2.47 0.62; Rh 4.06 -2.34 0.55; Rh 0.14 4.69 0.51; Rh -0.06 -3.10 -3.93; Rh 2.66 1.58 -3.96; Rh -2.74 1.60 -3.94; Rh 2.61 -4.44 0.58; Rh 2.68 4.45 0.59; Rh -5.31 0.03 0.56; N -0.60 3.27 4.21; N -2.20 -2.47 4.24; Ta 0.27 -0.06 5.60; N 3.57 -1.00 4.20; Rh 3.98 -0.76 -3.92; Rh 2.63 -3.11 -3.92; Rh -2.71 -3.07 -3.91; Ta -4.77 1.37 2.77; Ta -3.44 -3.62 2.74; Rh -4.07 -0.73 -3.91; Rh 1.33 3.90 -3.93; Rh -1.38 3.90 -3.93; Ta -1.04 4.91 2.73; Rh 5.35 -1.53 -1.74; Rh 4.04 -3.87 -1.72; N -4.29 -0.31 4.23; N -3.48 2.55 4.26; Ta 5.21 -1.50 2.75; Rh -0.05 0.03 -6.14; Ta -2.62 -0.79 5.64; Ta -1.80 2.07 5.64; N 2.32 4.01 4.24; N 2.73 -3.88 4.23; Ta -3.90 4.19 2.79; Ta 1.08 2.80 5.63; Ta -0.55 -2.93 5.64; Rh -5.40 3.11 -1.68; Ta 2.34 -2.20 5.62; Ta 3.16 0.66 5.63; Rh 2.63 0.04 -6.12; Rh 1.28 -2.31 -6.13; Rh -1.40 -2.31 -6.13; Rh -2.74 0.02 -6.11; Rh 1.28 2.37 -6.13; Rh -1.41 2.35 -6.13; Rh -5.42 1.59 -3.90; Rh -4.09 3.90 -3.90; Rh -6.64 2.23 0.60; Rh -5.44 4.68 0.66; N -1.37 0.40 7.07; N 0.70 -1.73 7.06; Rh 5.34 -3.08 -3.92; N 1.51 1.13 7.06; Ta -4.70 1.36 5.65; Ta -3.46 -3.65 5.63; Ta -0.98 4.94 5.63; Rh 3.95 -2.30 -6.08; Rh 3.98 2.38 -6.12; Rh -0.07 -4.63 -6.14; N 5.63 -3.17 4.20; Rh -4.10 2.36 -6.12; N -2.20 -2.46 7.08; N -0.56 3.27 7.07; Ta 5.23 -1.50 5.63; N -6.36 1.86 4.25; Rh 6.72 -3.84 -1.75; N 3.58 -1.02 7.07; Ta -3.87 4.23 5.65; Rh 5.32 0.04 -6.08; Rh 2.60 -4.64 -6.12; Ta -6.77 3.57 2.79; N -4.27 -0.31 7.08; N -3.44 2.55 7.08; N -5.52 4.71 4.27; Rh -0.04 -1.50 -8.33; Rh 1.27 0.85 -8.33; Rh -1.40 0.79 -8.33; Ta 0.29 -0.07 8.51; Rh -6.75 3.90 -3.90; Rh 2.62 -1.47 -8.29; Rh -2.73 -1.55 -8.28; Rh -0.11 3.12 -8.32; Ta -2.60 -0.79 8.51; Ta -1.78 2.07 8.52; Ta -0.54 -2.93 8.50; Ta 1.10 2.80 8.52; Ta 2.36 -2.21 8.51; Ta 3.18 0.65 8.51; Rh 3.96 0.87 -8.28; Rh 1.26 -3.84 -8.33; Rh 2.57 3.16 -8.32; Rh -4.08 0.77 -8.29; N -2.62 5.42 7.07; Rh -1.44 -3.85 -8.33; Rh -2.77 3.09 -8.33; Rh 6.66 -2.30 -6.08; Rh 5.29 -4.63 -6.10; Ta -6.77 3.52 5.65; N 5.64 -3.17 7.07; N -6.34 1.84 7.08; Ta -4.68 1.35 8.51; Rh 5.29 -1.51 -8.21; Ta -0.96 4.94 8.51; Rh 3.89 -3.87 -8.28; N -1.34 0.38 9.94; N 0.73 -1.75 9.91; N 1.54 1.15 9.94; N -5.51 4.71 7.08; Ta -3.85 4.22 8.51; Ta -5.50 -1.50 8.51; Rh -5.44 3.14 -8.33; N -2.17 -2.48 9.91; N -0.56 3.26 9.94; N 3.60 -1.02 9.93; Rh 1.36 -0.61 -10.62; Rh -1.38 -0.85 -10.61; N -3.44 2.54 9.91; Rh -0.12 1.60 -10.68; N -4.24 -0.32 9.93; Rh -0.13 -3.10 -10.61; Rh 2.63 1.73 -10.61; Rh -2.77 1.42 -10.62; Rh 8.00 -4.62 -6.11; Rh 4.01 -0.64 -10.41; Rh 2.49 -2.94 -10.55; Rh 6.58 -3.85 -8.29; Ta -6.75 3.51 8.51; Ta 0.38 -0.10 11.41; N -2.62 5.41 9.91; N -8.42 3.99 7.07; Ta -2.54 -0.84 11.40; Ta -1.84 2.01 11.41; Ta -0.47 -2.96 11.37; Ta 1.10 2.88 11.41; Ta 3.20 0.72 11.40; Ta 2.39 -2.26 11.40; N 5.66 -3.18 9.93; N -6.32 1.86 9.91; Rh 1.19 -5.35 -10.61; Rh 5.39 1.60 -10.55; Rh 5.13 -3.02 -10.41; N -5.49 4.70 9.89; Rh 6.63 -0.86 -10.41; Ta -4.71 1.35 11.40; Ta -1.02 4.91 11.40; Rh 3.77 -5.40 -10.61; Ta -5.49 -1.51 11.38; Ta -3.89 4.18 11.37; Ta -8.82 5.66 8.51; Rh 6.43 -5.33 -10.62; Rh 7.88 -3.18 -10.55; N -8.39 4.01 9.91; Ta -6.75 3.57 11.37; Rh 9.33 -5.38 -10.61; Ta -8.78 5.70 11.40"}, "run_times": ["relaxations with the learned potential PET-MAD, which propose the guest's sites, 3 runs (108 to 187 atoms): 115 to 466 s each on 16 vCPUs (AMD EPYC, Intel Xeon).", "r²SCAN relaxation, 3 runs (108 to 109 atoms): 135 to 437 s each on 8 vCPUs (AMD EPYC, Intel Xeon).", "r²SCAN single point, with a search for lower electronic states, in the DFT code, 9 runs (108 to 187 atoms): 35 to 117 s each on one H200.", "r²SCAN single point, with a search for lower electronic states, in the DFT code, 2 runs (108 to 109 atoms): 464 to 523 s each on 16 vCPUs (AMD EPYC, Intel Xeon).", "PBEsol stresses of the perfect crystal, for its lattice, in the DFT code (1 atoms): 6 s on 16 vCPUs (AMD EPYC).", "PBEsol single point, with a search for lower electronic states, in the DFT code (108 atoms): 154 s on 16 vCPUs (AMD EPYC).", "PBEsol single point, with a search for lower electronic states, in the DFT code, 3 runs (108 to 188 atoms): 25 to 54 s each on one H100.", "RPBE stresses of the perfect crystal, for its lattice, in the DFT code (1 atoms): 5 s on 16 vCPUs (AMD EPYC).", "RPBE single point, with a search for lower electronic states, in the DFT code (108 atoms): 328 s on 16 vCPUs (AMD EPYC).", "RPBE single point, with a search for lower electronic states, in the DFT code, 4 runs (108 to 187 atoms): 24 to 68 s each on one H200.", "r²SCAN relaxation, 2 runs (187 atoms): 17 to 68 s each on one H200.", "r²SCAN relaxation, 10 runs (187 to 188 atoms): 420 to 1,444 s each on 16 vCPUs (AMD EPYC, Intel Xeon).", "PBEsol single point, with a search for lower electronic states, in the DFT code, 3 runs (187 atoms): 43 to 47 s each on one H200.", "r²SCAN relaxation, 4 runs (187 to 188 atoms): 1,880 to 4,959 s each on 32 vCPUs (AMD EPYC, Intel Xeon).", "r²SCAN relaxation, in which at least one calculation stopped for want of memory: 3,323 s on 32 vCPUs (Intel Xeon).", "r²SCAN relaxation, 2 runs (187 to 188 atoms): 79 to 82 s each on one H100.", "r²SCAN single point, with a search for lower electronic states, in the DFT code, 3 runs (187 to 188 atoms): 129 to 132 s each on one H100.", "PBEsol single point, with a search for lower electronic states, in the DFT code (188 atoms): 1,436 s on 32 vCPUs (Intel Xeon).", "RPBE single point, with a search for lower electronic states, in the DFT code (188 atoms): 1,735 s on 32 vCPUs (AMD EPYC).", "RPBE single point, with a search for lower electronic states, in the DFT code, 2 runs (187 to 188 atoms): 72 to 83 s each on one H100."]}